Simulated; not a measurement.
{"formula": "KBiCl6", "space_group": "P1", "property": "spin–orbit splittings at the band edges", "method": {"name": "r²SCAN with spin–orbit coupling", "program": "dft", "known_error": "In our tests on 11 semiconductors with no atom heavier than tellurium, r²SCAN's split-off energies were typically 5% under the measured ones (in Carrier and Wei, arXiv:cond-mat/0403409), while its gaps are usually too narrow, and its spin splittings have had only one test against measurement (Sakano et al., arXiv:1205.3005)."}, "notes": ["The bands, and so the gap, were made self-consistent with spin–orbit coupling, with no atom moved.", "Coordinates of k are in the reciprocal axes of the conventional cell.", "The remaining notes are on the crystal's structure and ground state.", "DFT overbinds the Cl₃⁻ ion. In our test of the free ion, Cl⁻ and Cl₂ bind by 1.07 eV in CCSD(T), but by 1.50 in r²SCAN and 1.29 in HSE06. So a crystal that holds it can seem more stable than it is, by about that difference for each ion. In our tests on three salts of Br₃⁻ and I₃⁻, which are measured from the solid halogens, r²SCAN and HSE06 differed by under 0.1 eV, against 0.6 to 0.7 for those of F₃⁻.", "The gap of a halide in r²SCAN+rVV10 is typically 25 to 35% too narrow, by our tests.", "With spin–orbit coupling a gap in r²SCAN+rVV10 is usually too narrow, so it needn't be nearer the real one than the gap without."], "caution": "The crystal's structure or ground state is in some doubt; see the notes after the results.", "structure": {"cell": {"a": 4.895, "b": 6.427, "c": 7.728, "alpha": 74.14, "beta": 83.27, "gamma": 83.22}, "sites": [["K", "1a", 0, 0, 0], ["Bi", "1a", 0.5793, 0.3616, 0.4176], ["Cl", "1a", 0.0294, 0.5941, 0.3445], ["Cl", "1a", 0.3724, 0.3471, 0.7614], ["Cl", "1a", 0.4706, 0.0967, 0.2384], ["Cl", "1a", 0.576, 0.6608, 0.009], ["Cl", "1a", 0.8919, 0.0496, 0.5879], ["Cl", "1a", 0.945, 0.5263, 0.8828]], "relaxed_in": "r²SCAN+rVV10", "starting_structure": "a calculated one from the Open Quantum Materials Database"}, "values": {"r²SCAN_gap_without_the_coupling_eV": 2.35, "r²SCAN_gap_with_the_coupling_eV": 2.18, "valence_top_at": "near k = (0.52, 0.04, 0.33)", "conduction_bottom_at": "near k = (0.06, −0.4, 0.24)", "valence_spin_splitting_meV": 5, "conduction_spin_splitting_meV": 170}, "ground_state": {"method": "r²SCAN+rVV10", "program": "dft", "energy_above_hull_meV_per_atom": 89, "magnetic_order": "none"}, "notes_on_the_results": {"notes": ["Without the coupling, neither edge is a threefold level that lies clear of the other bands, so no split-off energy is given.", "Spins at the valence edge: the band's two branches lie 5.4 meV apart. The edge lies 0.162 Å⁻¹ from the zone-boundary point k = (0.5, 0, 0.5), where time reversal makes them meet, and 5.3 meV higher than the band there. Near that point they part by 2αk, with α of 0.07 eV Å roughly along [3 1 2] and next to nothing across it. But the edge lies in a direction in which they part far less, so it has been moved by something else, and no linear coefficient describes it.", "Spins at the conduction edge: the band's two branches lie 167 meV apart, with their spins roughly along [3 −1 1]. The edge is a valley away from the k-points at which time reversal makes them meet, so it has no linear coefficient. Of such points the band comes nearest to the edge at the zone-boundary point k = (0, 0.5, 0), 77 meV higher, near which its branches part by 2αk, with α of 0.81 eV Å roughly along [2 −1 −2], 0.27 roughly along [2 1 0], and next to nothing at right angles to both.", "The remaining notes are on the crystal's structure and ground state.", "Started from a learned potential's guess instead, DFT relaxes the crystal into another form, with space group P2/m and 29.32 Å³ per atom, which is 40 meV per atom lower, and which the energy above the hull doesn't count."]}, "run_times": {"this_property": ["r²SCAN single point, 2 runs (8 atoms): 10 s (45 k-points) and 32 s (168 k-points) on 4 vCPUs (Intel Xeon).", "r²SCAN single point with band energies (8 atoms, 45 k-points, bands at 186 k-points): 12 s on 16 vCPUs (Intel Xeon).", "r²SCAN single point with band energies, 2 runs (8 atoms, 45 k-points): 14 s (bands at 30 k-points) and 26 s (bands at 76 k-points) on 4 vCPUs (Intel Xeon).", "r²SCAN+SOC single point with band energies (8 atoms, 45 k-points, with a search for the band edges over many further k-points): 47 s on 16 vCPUs (Intel Xeon).", "Together these used 21 vCPU-minutes."]}}